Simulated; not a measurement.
{"formula": "ErWO4Br", "space_group": "P-1", "property": "band gap under pressure", "method": {"name": "r²SCAN, from cells of slightly less and more volume with the shape and atoms relaxed, at 0 K", "program": "our DFT code", "known_error": "In our tests of r²SCAN on nine mostly stiff crystals without moments, the gap's dE/d ln V was on average 1.0 eV from the measured one and its dE/dP 7 meV per GPa, though a soft crystal's error per GPa can be many times that; none of those tests used our PAW files with 4f in the core."}, "notes": ["With 4f held in the core, the band edges are those of the other electrons, and the real crystal may have a 4f level between them.", "The slopes leave out spin–orbit coupling, which can change them.", "The remaining notes are on the crystal's structure and ground state.", "Er is calculated as trivalent, with its 4f electrons held in the core, so their moment and levels are left out. Its PAW file is pslibrary's, regenerated with an added f projector that was set by agreement with VASP.", "The gap in r²SCAN is usually too narrow, but the 4f levels that are left out, above all Pr's and Tb's, can really lie inside a wide gap, and make the real one narrower still.", "The ground state's values with spin–orbit coupling are our DFT code's without it, plus the changes that VASP finds in r²SCAN, since our DFT code can't add it with our PAW files that hold 4f electrons in the core."], "structure": {"cell": {"a": 6.923, "b": 7.189, "c": 10.793, "alpha": 102.31, "beta": 108.38, "gamma": 95.24}, "sites": [["Er", "2i", 0.1238, 0.3349, 0.235], ["Er", "2i", 0.1688, 0.0991, 0.7316], ["W", "2i", 0.2239, 0.8169, 0.133], ["W", "2i", 0.2675, 0.584, 0.6254], ["O", "2i", 0.0906, 0.0091, 0.1858], ["O", "2i", 0.1504, 0.7372, 0.9561], ["O", "2i", 0.1515, 0.6262, 0.1983], ["O", "2i", 0.1575, 0.7782, 0.704], ["O", "2i", 0.1604, 0.5006, 0.4462], ["O", "2i", 0.2295, 0.3906, 0.697], ["O", "2i", 0.4648, 0.3476, 0.3332], ["O", "2i", 0.4937, 0.8922, 0.2034], ["Br", "2i", 0.2354, 0.9866, 0.4786], ["Br", "2i", 0.313, 0.2771, 0.0165]], "relaxed_in": "r²SCAN", "starting_structure": "a calculated one from the Materials Project"}, "values": {"gap_slope_with_pressure_meV_per_GPa": -17.0, "gap_slope_with_log_volume_eV": 1.02, "least_direct_gap_slope_with_log_volume_eV": 1.49, "hydrostatic_bulk_modulus_GPa": 60.3}, "ground_state": {"method": "r²SCAN", "program": "our DFT code", "energy_above_hull_meV_per_atom": 0, "band_gap_eV": 2.93, "band_gap_with_spin_orbit_eV": 2.87, "magnetic_order_without_4f_moments": "none"}, "notes_on_the_results": {"notes": ["With 2% less and more volume (steps of 0.02 in ln V), and the shape and atoms relaxed, the pressure changes by +1.20 and −1.22 GPa, which is a bulk modulus of 60.3 GPa. Each 1% of volume changes a by 0.40%, b by 0.32% and c by 0.34%, and the angles too.", "The r²SCAN gap changes by −22 meV when squeezed and by +19 meV when stretched, so dE/d ln V is 1.02 eV and dE/dP is −17.0 meV per GPa.", "The least direct gap changes by −30 meV when squeezed and by +30 meV when stretched, so its dE/d ln V is 1.49 eV and its dE/dP is −24.7 meV per GPa."]}, "run_times": {"this_property": ["Our DFT code, r²SCAN relaxation in a fixed cell, 11 runs (28 atoms, 84 k-points): from 41 s (4 steps) to 93 s (6 steps) on 16 vCPUs (AMD EPYC), summing to 11 min.", "Our DFT code, r²SCAN single point with band energies, 3 runs (28 atoms, 24 k-points, bands at 54 k-points): 18 to 23 s each on 16 vCPUs (AMD EPYC), summing to 62 s.", "Together these used 3.2 vCPU-hours."]}}